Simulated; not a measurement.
{"formula": "TmMnO3", "space_group": "Pnma", "property": "Bader charges", "method": {"name": "r²SCAN+U (U = 1.7 eV on Mn), with Bader's analysis of the density", "program": "our DFT code", "known_error": "In our tests on ten compounds of lanthanides with 4f in the core, our DFT code's charge on the lanthanide was 0.03 to 0.08 e higher than VASP's, and no other element's differed by more."}, "notes": ["A Bader charge is not an oxidation state: in a salt it's usually smaller, and in an alloy it also counts how the atoms share the space.", "Our own script averages the atoms' charges, and gives any maximum of the density on a bond between two like atoms of a non-metal or metalloid to those atoms.", "The remaining notes are on the crystal's structure and ground state.", "A real form can lie above another if it is made at high pressure or temperature. DFT can also misrank two forms, as r²SCAN puts rutile above anatase, and hcp Co above bcc.", "Tm is calculated as trivalent, with its 4f electrons held in the core, so their moment and levels are left out. Its PAW file is pslibrary's, regenerated with an added f projector that was set by agreement with VASP.", "Tm's empty 4f level may really lie below the conduction band, and narrow the gap.", "In our tests on oxides, the gap in r²SCAN with a U missed measured ones by 0.5 eV on average, and was about as often too wide as too narrow.", "r²SCAN+U can choose the wrong magnetic order, or give one to a crystal that really has none."], "caution": "The crystal's structure or ground state is in some doubt; see the notes after the results.", "values": {"mean_charges_e": {"Tm": 2.21, "Mn": 1.8, "O": -1.34}, "mean_basin_volumes_Å3": {"Tm": 11.8, "Mn": 7.6, "O": 11.9}}, "structure": {"cell": {"a": 5.778, "b": 7.32, "c": 5.205}, "sites": [["Tm", "4c", 0.0856, 0.25, 0.4806], ["Mn", "4a", 0, 0, 0], ["O", "4c", 0.4546, 0.25, 0.6239], ["O", "8d", 0.1713, 0.5581, 0.6978]], "relaxed_in": "r²SCAN+U (U = 1.7 eV on Mn)", "starting_structure": "a calculated one from the Materials Project"}, "ground_state": {"method": "r²SCAN+U", "program": "our DFT code", "energy_above_hull_meV_per_atom": 30, "magnetic_order_without_4f_moments": "ferromagnetic"}, "notes_on_the_results": {"notes": ["The remaining notes are on the crystal's structure and ground state.", "The crystal lies 30 meV per atom above another structure of this formula, one from the Materials Project in space group P6_3cm.", "The gap depends on the magnetic order: on the k-points of the final runs in r²SCAN+U, an order with opposed spins at +3.8 meV per Mn has a gap about 0.8 eV wider than the given order's."]}, "run_times": {"this_property": ["Our DFT code, r²SCAN+U single point with Bader charges (20 atoms, 192 k-points, spin-polarised): 29 s on 16 vCPUs (AMD EPYC)."]}}